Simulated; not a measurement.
{"series": "Ions by the loss of CO from Pd(CO)ₙ, in the gas", "what_changes": "the number of CO ligands, n", "about": "These values are gathered from the members' own records, and the series may have further members that aren't given here. A pair of members is compared in the methods that have both. The methods disagree on it if two put it in opposite orders, each by more than any stated margin, and it's otherwise too close to tell if one is within that margin. Signs are counted likewise. A percentage is null where the mean size is within the margin. Agreement between methods doesn't show that they're right.", "quantities": [{"quantity": "the threshold at 0 K of dissociative ionisation, in eV", "methods_and_checks": ["A threshold is the least energy that an electron has to bring for the parts at rest, with no barrier or resonance calculated, and a negative one means that the step gives out energy. Single points in PySCF, in a triple-zeta basis with diffuse functions (quadruple zeta for CCSD(T)), on ωB97X-D3(BJ) structures, with a shared spin–orbit shift and, unless the value is vertical, zero-point energy. A member may never have been made. Each ion has the lowest form that any start reached. Other isomers weren't searched for, and may lie lower. The check that follows covers only the members that are marked as within it. On 16 measured thresholds of dissociative ionisation (of halomethanes, three hydrides and three carbonyls), ωB97M-V is off by a mean of 0.25 eV (2.1%), which passes the limit of 3% that was set beforehand, as do its trends."], "members": [{"member": "e⁻ + Pd(CO) → Pd⁺ + CO + 2 e⁻", "note": "CCSD(T) is unsure, since its triples move it by 0.60 eV for this value.", "ωB97M-V": 9.8, "PBE0-D3(BJ)": 10.26, "r²SCAN-D4": 10.74, "B2GP-PLYP-D3(BJ)": 10.3, "CCSD(T)": 10.1}, {"member": "e⁻ + Pd(CO)2 → Pd(CO)⁺ + CO + 2 e⁻", "note": "ωB97M-V is 0.40 eV from CCSD(T) for this value, so the main value is unsure.", "ωB97M-V": 9.6, "PBE0-D3(BJ)": 10.02, "r²SCAN-D4": 10.43, "B2GP-PLYP-D3(BJ)": 10.21, "CCSD(T)": 10.0}, {"member": "e⁻ + Pd(CO)3 → Pd(CO)2⁺ + CO + 2 e⁻", "note": "CCSD(T) is unsure, since its triples move it by 0.62 eV for this value.", "ωB97M-V": 8.83, "PBE0-D3(BJ)": 9.22, "r²SCAN-D4": 9.67, "B2GP-PLYP-D3(BJ)": 9.42, "CCSD(T)": 9.13}, {"member": "e⁻ + Pd(CO)4 → Pd(CO)3⁺ + CO + 2 e⁻", "ωB97M-V": 8.5, "PBE0-D3(BJ)": 8.8, "r²SCAN-D4": 9.19, "B2GP-PLYP-D3(BJ)": 9.1}], "agreement": {"margin": 0.05, "all methods": {"on_each_member's_sign": {"agree": 4, "disagree": 0}, "on_each_pair's_order": {"agree": 6, "disagree": 0}}, "PBE0-D3(BJ) against ωB97M-V": {"on_each_member's_sign": {"agree": 4, "disagree": 0}, "on_each_pair's_order": {"agree": 6, "disagree": 0}, "mean_difference": 0.393, "mean_absolute_difference_as_percent_of_the_mean_size": 4.3, "mean_absolute_difference_in_changes_between_members_as_percent_of_their_mean_size": 10.9}, "r²SCAN-D4 against ωB97M-V": {"on_each_member's_sign": {"agree": 4, "disagree": 0}, "on_each_pair's_order": {"agree": 6, "disagree": 0}, "mean_difference": 0.825, "mean_absolute_difference_as_percent_of_the_mean_size": 9.0, "mean_absolute_difference_in_changes_between_members_as_percent_of_their_mean_size": 16.3}, "B2GP-PLYP-D3(BJ) against ωB97M-V": {"on_each_member's_sign": {"agree": 4, "disagree": 0}, "on_each_pair's_order": {"agree": 6, "disagree": 0}, "mean_difference": 0.575, "mean_absolute_difference_as_percent_of_the_mean_size": 6.3, "mean_absolute_difference_in_changes_between_members_as_percent_of_their_mean_size": 7.3}, "CCSD(T) against ωB97M-V": {"on_each_member's_sign": {"agree": 3, "disagree": 0}, "on_each_pair's_order": {"agree": 3, "disagree": 0}, "mean_difference": 0.333, "mean_absolute_difference_as_percent_of_the_mean_size": 3.5, "mean_absolute_difference_in_changes_between_members_as_percent_of_their_mean_size": 10.3}}}, {"quantity": "the threshold at 0 K of dissociative attachment, with the electron on what remains, in eV", "methods_and_checks": ["A threshold is the least energy that an electron has to bring for the parts at rest, with no barrier or resonance calculated, and a negative one means that the step gives out energy. Single points in PySCF, in a triple-zeta basis with diffuse functions (quadruple zeta for CCSD(T)), on ωB97X-D3(BJ) structures, with a shared spin–orbit shift and, unless the value is vertical, zero-point energy. A member may never have been made. Each ion has the lowest form that any start reached. Other isomers weren't searched for, and may lie lower. Thresholds of attachment aren't checked against measurements."], "members": [{"member": "e⁻ + Pd(CO) → Pd⁻ + CO", "ωB97M-V": 1.32, "PBE0-D3(BJ)": 1.4, "r²SCAN-D4": 1.64, "B2GP-PLYP-D3(BJ)": 1.53, "CCSD(T)": 1.33}, {"member": "e⁻ + Pd(CO)2 → Pd(CO)⁻ + CO", "ωB97M-V": 1.0, "PBE0-D3(BJ)": 0.97, "r²SCAN-D4": 0.97, "B2GP-PLYP-D3(BJ)": 0.98, "CCSD(T)": 0.86}, {"member": "e⁻ + Pd(CO)3 → Pd(CO)2⁻ + CO", "ωB97M-V": 0.28, "PBE0-D3(BJ)": 0.15, "r²SCAN-D4": 0.13, "B2GP-PLYP-D3(BJ)": 0.31, "CCSD(T)": 0.21}, {"member": "e⁻ + Pd(CO)4 → Pd(CO)3⁻ + CO", "ωB97M-V": -0.23, "PBE0-D3(BJ)": -0.49, "r²SCAN-D4": -0.62, "B2GP-PLYP-D3(BJ)": -0.32}], "agreement": {"margin": 0.05, "all methods": {"on_each_member's_sign": {"agree": 4, "disagree": 0}, "on_each_pair's_order": {"agree": 6, "disagree": 0}}, "PBE0-D3(BJ) against ωB97M-V": {"on_each_member's_sign": {"agree": 4, "disagree": 0}, "on_each_pair's_order": {"agree": 6, "disagree": 0}, "mean_difference": -0.085, "mean_absolute_difference_as_percent_of_the_mean_size": 17.7, "mean_absolute_difference_in_changes_between_members_as_percent_of_their_mean_size": 20.9}, "r²SCAN-D4 against ωB97M-V": {"on_each_member's_sign": {"agree": 4, "disagree": 0}, "on_each_pair's_order": {"agree": 6, "disagree": 0}, "mean_difference": -0.0625, "mean_absolute_difference_as_percent_of_the_mean_size": 31.4, "mean_absolute_difference_in_changes_between_members_as_percent_of_their_mean_size": 41.9}, "B2GP-PLYP-D3(BJ) against ωB97M-V": {"on_each_member's_sign": {"agree": 4, "disagree": 0}, "on_each_pair's_order": {"agree": 6, "disagree": 0}, "mean_difference": 0.0325, "mean_absolute_difference_as_percent_of_the_mean_size": 12.4, "mean_absolute_difference_in_changes_between_members_as_percent_of_their_mean_size": 17.7}, "CCSD(T) against ωB97M-V": {"on_each_member's_sign": {"agree": 3, "disagree": 0}, "on_each_pair's_order": {"agree": 3, "disagree": 0}, "mean_difference": -0.0667, "mean_absolute_difference_as_percent_of_the_mean_size": 8.5, "mean_absolute_difference_in_changes_between_members_as_percent_of_their_mean_size": 14.4}}}]}